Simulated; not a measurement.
{"formula": "RaTiO3", "space_group": "Pm-3m", "property": "relaxed structure and formation energy", "method": {"name": "r²SCAN", "program": "dft", "known_error": "On oxides and halides in our tests, it missed measured formation enthalpies by 0.07 eV per atom and volumes by 1% on average."}, "notes": ["A learned potential took the relaxation's first steps, and DFT finished it. No distortion of lower symmetry was looked for, except any that an order of spins or orbitals brings, so the crystal may be unstable against one.", "The values with spin–orbit coupling rest on a further run, with no atom moved. All the others leave it out.", "The hull is built from a list of measured and predicted phases of these elements, in the same method. Most of those were relaxed by a learned potential and then loosely by DFT, which in a few left the potential's cell as it was.", "In our tests the cohesive energies of 22 transition metals missed by 0.4 eV per atom on average, and a compound carries its elements' errors in proportion.", "The formation energy is relative to bcc Ra, ω-Ti (lower in r²SCAN than its usual form) and O₂ molecules.", "Nearly all the compounds of Ra from which the hull is built are copies of like elements' compounds, so a missing competing phase is likelier than usual.", "Radium has no stable isotope, so this crystal is radioactive.", "The gap in r²SCAN is typically 20 to 30% too narrow, by our tests.", "With spin–orbit coupling a gap in r²SCAN is usually too narrow, so it needn't be nearer the real one than the gap without."], "structure": {"cell": {"a": 4.05}, "sites": [["Ra", "1a", 0, 0, 0], ["Ti", "1b", 0.5, 0.5, 0.5], ["O", "3c", 0, 0.5, 0.5]], "relaxed_in": "r²SCAN", "before_relaxation": {"source": "a guess, made by putting other elements into another crystal's structure, with its cell estimated from like compounds, by learned potentials and a fit to DFT's volumes", "space_group": "Pm-3m", "cell": {"a": 4.043}, "sites": [["Ra", "1a", 0, 0, 0], ["Ti", "1b", 0.5, 0.5, 0.5], ["O", "3c", 0, 0.5, 0.5]]}}, "values": {"formation_energy_eV_per_atom": -3.262, "energy_above_hull_meV_per_atom": 28, "cohesive_energy_eV_per_atom": 6.2, "band_gap_eV": 2.05, "gap_is_direct": true, "least_direct_gap_eV": 2.05, "density_g_per_cm3": 8.04, "volume_Å3_per_atom": 13.29, "magnetic_order": "none", "formation_energy_with_spin_orbit_eV_per_atom": -3.261, "band_gap_with_spin_orbit_eV": 1.85, "least_direct_gap_with_spin_orbit_eV": 1.85, "dimensions_of_bonding": 3, "is_polar": false, "nearest_neighbours_Å": {"Ti–O": 2.03, "Ra–O": 2.86}, "neighbours": {"Ra": "12 O at 2.86 Å [RaO₁₂ cuboctahedron]", "Ti": "6 O at 2.03 Å [TiO₆ octahedron]", "O": "2 Ti at 2.03 Å (180° apart) and 4 Ra at 2.86 Å"}, "shortest_distances_of_other_pairs_Å": {"Ra–Ti": 3.51}, "lowest_mixture_of_other_formulas": [{"formula": "RaTi2O5", "space_group": "Pnma", "share_of_atoms": 0.533, "formation_energy_eV_per_atom": -3.345, "structure_is_by_analogy": true}, {"formula": "Ra2TiO4", "space_group": "P2_1/c", "share_of_atoms": 0.467, "formation_energy_eV_per_atom": -3.189, "structure_is_by_analogy": true}], "energy_above_that_mixture_meV_per_atom": 11}, "notes_on_the_results": {"notes": ["Through its 12 O, Ra shares faces with 6 Ra and 8 Ti, and corners with 12 Ra. Through its 6 O, Ti shares faces with 8 Ra, and corners with 6 Ti (Ti–O–Ti 180°).", "The crystal lies 28 meV per atom above another structure of this formula, one built by analogy with a form of BaTiO₃, in space group Amm2. That structure has a formation energy of −3.290 eV per atom and 14.0 Å³ per atom, and is listed with 5 atoms in its primitive cell. On its own mesh of k-points, that structure's gap is 3.0 eV in r²SCAN.", "The relaxed crystal is itself among the listed phases, one built by analogy with a form of BaTiO₃.", "No moments survive from a start with parallel spins.", "The band gap is direct, at Γ."]}, "run_times": {"relaxation_and_ground_state": ["The learned potential PET-MAD, first guess at the structure, which DFT may not use (5 atoms): 17 s on 4 vCPUs (AMD EPYC).", "r²SCAN single point, 3 runs (5 atoms): from 2 s (5×5×5 k-mesh) to 5 s (128 k-points, spin-polarised) on 4 vCPUs (Intel Xeon), summing to 10 s.", "r²SCAN relaxation (5 atoms, 128 k-points, 4 steps): 9 s on 4 vCPUs (Intel Xeon).", "r²SCAN single point with band energies, 2 runs (5 atoms, 128 k-points): 2 s (bands at 2 k-points) and 4 s (bands at 48 k-points) on 4 vCPUs (Intel Xeon).", "r²SCAN+SOC single point with band energies, 2 runs (5 atoms, 5×5×5 k-mesh): 10 s (bands at 9 k-points) and 26 s (with a search for the band edges over many further k-points) on 4 vCPUs (Intel Xeon).", "Together these used 5.2 vCPU-minutes."]}}